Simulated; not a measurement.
{"formula": "CaNbF7", "space_group": "P2_1/m", "property": "lattice thermal conductivity", "of": {"temperature_K": 600}, "method": {"name": "the phonons' Boltzmann equation with three-phonon, four-phonon and isotope scattering, and wave-like tunnelling between branches, on forces from r²SCAN", "program": "The DFT code, phono3py 4.13 and FourPhonon 1.3, with our own scripts for the force constants", "known_error": "In our tests near 300 K, some in PBEsol, crystals that were too anharmonic for this method or had imaginary modes came out at 0.3 to 4 times the measured value."}, "notes": ["The crystal is taken as perfectly ordered, and any mixing of its elements on one kind of site, as in a solid solution, would usually lower the conductivity, and greatly if their masses differ widely.", "An element's sites are numbered in the order in which the structure lists them.", "Wavevectors q are in the reciprocal axes of the conventional cell.", "The remaining notes are on the crystal's structure and ground state.", "The gap of a halide in r²SCAN is typically 25 to 35% too narrow, by our tests."], "caution": "Some of these results are doubtful; see the notes after them.", "values": {"conductivity_W_per_m_K": null}, "structure": {"cell": {"a": 4.757, "b": 7.016, "c": 6.522, "beta": 94.76}, "sites": [["Ca", "2e", 0.0265, 0.25, 0.3246], ["Nb", "2e", 0.4765, 0.25, 0.7818], ["F", "2e", 0.1747, 0.25, 0.9569], ["F", "2e", 0.5998, 0.25, 0.4988], ["F", "2e", 0.6704, 0.25, 0.0606], ["F", "4f", 0.1923, 0.0744, 0.6323], ["F", "4f", 0.3131, 0.5181, 0.2162]], "relaxed_in": "r²SCAN", "starting_structure": "a guess, made by putting other elements into another crystal's structure, and relaxing or resizing it with learned potentials"}, "ground_state": {"method": "r²SCAN", "program": "dft", "energy_above_hull_meV_per_atom": 0, "magnetic_order": "none"}, "notes_on_the_results": {"notes": ["The conductivity isn't settled, since at 600 K the calculated widths of its phonons are on average 15.4% of their frequencies, counting none as over 100%, and we trust this perturbation theory only up to 8%. The fitted force constants give no imaginary phonon.", "The solution itself came to 1.00 W/(m K), as a mean over directions. That and the figures below may be far off, and count as no values. In our tests, crystals that were too anharmonic mostly came out at 0.4 to 0.9 times their measured conductivities, but CuI at 4 times. The force constants were fitted to the forces in 78 randomly displaced supercells, with Born charges found by perturbation theory with r²SCAN.", "By direction, the solution came to 0.96 W/(m K) along a, 0.97 along b and 1.05 along c, and its principal values are 0.94, 0.97 and 1.08. The lowest lies 23° from a.", "The heat capacity is 3.25 MJ/(m³ K). In displacements as large as classical thermal motion's, the cubic forces are 22% of the harmonic ones. The strongest bonds set that figure, which says little of a loosely held atom. Over all the modes, most of which carry little heat, the phonons' widths are on average 15.4% of their frequencies. Four-phonon collisions make 28% of the scattering of those that carry the heat.", "Half of the heat is carried by phonons below 83 cm⁻¹, and nine tenths below 602, in a spectrum that reaches 695. Half is carried by free paths of over 0.60 nm, in modes that hold 2.7% of the heat capacity. Half is carried by phonons that are faster than 2.2 km/s, and half by those that live longer than 0.30 ps. These medians follow whichever modes still carry the heat, so more scattering can raise them.", "By frequency, in steps of 100 cm⁻¹ from zero, the shares of the heat are 54, 12, 7, 6, 4, 7 and 10%. By branch, counted from the lowest at each wavevector, the first 6 carry 12, 18, 16, 4, 3 and 2%, and the other 48 together 46%.", "These are the 8 modes with the largest shares of the heat on this mesh of 441 wavevectors, each with its number of equivalent wavevectors, its frequency, speed and lifetime, and their joint share: branch 3 at q = (1/9, 0, 0), ×2, 39 cm⁻¹, 4.9 km/s, 3.3 ps, 4.0%; branch 3 at q = (0, 0, 1/7), ×2, 37 cm⁻¹, 5.2 km/s, 2.5 ps, 3.1%; branch 2 at q = (0, 1/7, 0), ×2, 22 cm⁻¹, 3.1 km/s, 5.7 ps, 2.4%; branch 1 at q = (1/9, 0, −1/7), ×2, 26 cm⁻¹, 3.4 km/s, 3.3 ps, 1.7%; branch 2 at q = (1/9, 1/7, 0), ×4, 34 cm⁻¹, 3.6 km/s, 1.4 ps, 1.5%; branch 2 at q = (1/9, 1/7, −1/7), ×4, 37 cm⁻¹, 3.2 km/s, 1.9 ps, 1.4%; branch 3 at q = (0, 1/7, 1/7), ×4, 52 cm⁻¹, 4.5 km/s, 0.85 ps, 1.3%; branch 1 at q = (0, 0, 1/7), ×2, 20 cm⁻¹, 3.4 km/s, 2.5 ps, 1.3%. The modes nearest Γ also stand for the longer waves that the mesh misses, so their shares, and those of the lowest frequencies, depend on the mesh. The four-phonon rates are sampled at random, so the lifetime and share of a mode that is scattered mostly that way can be far off.", "It would be 16% higher without four-phonon scattering, the same with one isotope of each element, and the same by relaxation times, which treat every collision as resisting the flow. Tunnelling between modes gives 66% of it, or 0.66 W/(m K), which is left out of the shares of the heat above. Our own correction for the longest sound waves, which phono3py's mesh samples poorly, gives 4% of the conductivity. In grains of 100 nm, whose walls scatter every phonon, it is 0.99 W/(m K), or 99% as much. That includes 0.66 W/(m K) of tunnelling, which was calculated again with the walls' scattering added to the modes' widths. Of the heat in those grains, tunnelling aside, half is carried below 90 cm⁻¹ and nine tenths below 607, and the lowest three branches carry 44%. With tunnelling, the conductivity within such a grain is 0.95 W/(m K) along a, 0.96 along b and 1.04 along c. Tunnelling isn't calculated again for the mean values without four-phonon scattering and with one isotope of each element, but is held at 0.66 W/(m K).", "By the fitted force constants, the lowest optical mode at Γ is 62 cm⁻¹, with 84% of its kinetic energy on F (32% on F5 and 29% on F3) and 12% on Nb; and the lowest mode of the waves that double the cell, at q = (0, 1/2, 1/2), is 40 cm⁻¹, with 62% of its kinetic energy on F (21% on F5 and 14% on F3) and 32% on Nb. Under 40 cm⁻¹ the fit can be off by tens of cm⁻¹, and can hide a weak instability. A mode can be low because its atoms are heavy, so these shares needn't show which atom is held most loosely.", "At 600 K its phonons are strongly damped. Heat then also shifts their frequencies, which is left out, and can change the value by a third or more.", "A separate calculation of its harmonic spectrum, by frozen waves, found no imaginary mode at its own wavevectors."]}, "run_times": {"this_property": ["Drawing of randomly displaced supercells: 2 s on 4 vCPUs (AMD EPYC).", "r²SCAN single point, 64 runs: from 7 s (54 atoms, 2×2×2 k-mesh) to 25 s (90 atoms, 2×2×2 k-mesh) on 16 vCPUs, summing to 13 min.", "r²SCAN single point, 18 runs: from 12 s (54 atoms, 4 k-points) to 24 s (72 atoms, 4 k-points) on 4 vCPUs (AMD EPYC), summing to 6.0 min.", "r²SCAN DFPT permittivity and Born charges with their ground state (18 atoms, 48 k-points, further k-points of its own for the field's response): 13 s on 16 vCPUs (AMD EPYC).", "phono3py and FourPhonon, phonon Boltzmann transport with three-phonon scattering and randomly sampled four-phonon processes, after a fit of force constants to given forces (18 atoms, 441 three-phonon q-points): 6.4 min on 16 vCPUs (AMD EPYC).", "Together these used 5.6 vCPU-hours."]}}